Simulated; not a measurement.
{"formula": "Sc8Zr", "space_group": "Fmm2", "property": "magnetic moments under pressure", "method": {"name": "r²SCAN, from cells of slightly less and more volume with the shape and atoms relaxed, at 0 K", "program": "dft", "known_error": "In our tests of r²SCAN on three strongly magnetic metals, the net moment's fall with pressure was within 12% of the measured one in two of them, but three times too small in YFe₂, and in 29 crystals whose d ln m/d ln V was 1 or more, another meta-GGA found no magnetic order in half, and typically differed by a factor of two in the rest."}, "notes": ["The remaining notes are on the crystal's structure and ground state.", "r²SCAN can give a metal moments that are too large, or that the real one lacks, and can choose the wrong order."], "caution": "The crystal's structure or ground state is in some doubt; see the notes after the results.", "structure": {"cell": {"a": 4.766, "b": 14.299, "c": 13.095}, "sites": [["Sc", "4a", 0, 0, 0], ["Sc", "4a", 0, 0, 0.3298], ["Sc", "8c", 0, 0.1632, 0.1623], ["Sc", "8c", 0, 0.1649, 0.8303], ["Sc", "8c", 0, 0.166, 0.5014], ["Zr", "4a", 0, 0, 0.663]], "relaxed_in": "r²SCAN", "starting_structure": "a calculated one from the Alexandria database"}, "values": {"log_moment_slope_with_log_volume": 0.08, "hydrostatic_bulk_modulus_GPa": 57.9}, "ground_state": {"method": "r²SCAN", "program": "dft", "energy_above_hull_meV_per_atom": 69, "magnetic_order": "ferromagnetic"}, "notes_on_the_results": {"notes": ["With 2% less and more volume (steps of 0.02 in ln V), and the shape and atoms relaxed, in the same magnetic order, the pressure changes by +1.19 and −1.12 GPa, which is a bulk modulus of 57.9 GPa. Each 1% of volume changes a by 0.33%, b by 0.33% and c by 0.35%.", "The integral of the spin density's size, which is 0.70 μB per atom, changes by −0.23% when squeezed and by +0.10% when stretched, so d ln m/d ln V is 0.08. The net moment changes by +0.017 and −0.018 μB per formula unit.", "The remaining notes are on the crystal's structure and ground state.", "The crystal's structure is within 0.1 Å of space group Fmmm.", "The crystal's relaxation began in space group I4/mmm with 9 atoms in the primitive cell, and didn't keep that symmetry.", "Another structure of this formula, one from our own calculations in space group Cm, lies 62 meV per atom below the crystal."]}, "run_times": {"this_property": ["r²SCAN relaxation in a fixed cell, 8 runs (9 atoms, 375 k-points, spin-polarised): from 57 s (1 step) to 2.8 min (3 steps) on 16 vCPUs (Intel Xeon), summing to 16 min."]}}